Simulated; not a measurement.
{"molecule": "WCl2Br", "what": "How bromodichlorotungsten ionises, takes up an electron and breaks into ions, in the gas", "formula": "BrCl2W", "about": "Each species is calculated as one molecule in vacuum, in its lowest form found. Molecules are chosen to fill series, and some have never been made.", "series": ["The ions of MCl2Br, in the gas", "The ions of WCl2X, in the gas", "The ions of WClₙBr, in the gas", "The ions of WCl₃₋ₙBrₙ, in the gas", "The ions of WCl2Brₙ, in the gas", "Ions by the loss of Cl from MCl2Br, in the gas", "Ions by the loss of Cl from WCl2X, in the gas", "Ions by the loss of Cl from WClₙBr, in the gas", "Ions by the loss of Cl from WCl₃₋ₙBrₙ, in the gas", "Ions by the loss of Cl from WCl2Brₙ, in the gas", "Ions by the loss of Br from MCl2Br, in the gas", "Ions by the loss of X from WCl2X, in the gas", "Ions by the loss of Br from WClₙBr, in the gas", "Ions by the loss of Br from WCl₃₋ₙBrₙ, in the gas", "Ions by the loss of Br from WCl2Brₙ, in the gas"], "method": {"program": "PySCF 2.15.1, with density fitting. Our own code converges most of its orbitals, by direct minimisation, moves the atoms, and does some of its sums in a faster order.", "structures": "Relaxed in ωB97X-D3(BJ) and def2-TZVP (def2-SVP on C and H past 12 atoms), with core potentials beyond Kr, and with diffuse s and p functions for an anion. Differences of its forces gave the harmonic vibrations. Hirshfeld's charges and spins rest on spherical, spin-restricted Hartree–Fock atoms in their ground configurations, with fractional fillings.", "search": "A neutral's shapes, conformers and spins were searched with the learned potential OrbMol-v2, and then with DFT. Each ion was relaxed in its likely spins, first in def2-SVP, from the neutral's structure, from forms that the potential proposed and, with up to 8 atoms, from stretched and bent ones. It's the lowest form that any start reached, even if its bonds changed. Other isomers weren't searched for, and may lie lower.", "energies": "Differences of single points on those structures, with all electrons and scalar relativity (X2C), in x2c-TZVPPall with diffuse s, p and d functions (on H, x2c-TZVPall with a diffuse s). Each electronic state is the lowest found in ωB97X-D3(BJ), and the other methods start from it. Open shells are unrestricted, and so is a singlet where that was found to lower it. The main method is ωB97M-V, whose VV10 term is added after convergence, and B2GP-PLYP is a double hybrid. Each species has the spin that is lowest in ωB97M-V, unless all three other functionals put another lower. PBE0, and r²SCAN more so, tend to spread a hole or an extra electron too widely, which makes such ions too stable. An anion counts only if it holds its electron, in ωB97M-V and at its own structure, since the energy of one that doesn't depends on the basis.", "CCSD(T)": "On BHandHLYP's determinant of the same state, in x2c-QZVPPall with diffuse s to f functions (on H, x2c-TZVPPall with diffuse s and p). The empty orbitals are cut to the natural ones with fillings over about 10⁻⁴, and MP2 adds the rest. The valence is correlated, with the outer core of groups 1 to 12 and the filled d shell of groups 13 and 14. It isn't extrapolated to a complete basis.", "shared_terms": "Every method's value includes the same spin–orbit shift, from two-component X2C with Boettger's screening, in a split-valence basis, with 30% exact and 70% non-collinear Slater exchange, whose spin part is scaled where a transition metal's spin would otherwise change. In tests that scaling itself lowered a state by up to 0.14 eV (2% of an ionisation energy), and which states had it isn't recorded. The shift can also miss much of a degenerate level's lowering, which matters most in small radicals of heavy metals. Adiabatic values and thresholds are for 0 K, with the same unscaled zero-point energies. Vertical ones have none. An affinity is positive where the anion lies below the neutral.", "neutrals_whose_search_was_refined_in_PBE0-D3(BJ)_in_dft": ["WCl2"]}, "checks_against_measurements": ["On 24 measured vertical ionisation energies of transition metals' compounds (d⁰ and d¹⁰ halides and oxides, metallocenes and two carbonyls), ωB97M-V is off by a mean of 0.22 eV (2.3%), which passes the limit of 5% that was set beforehand, as do its trends. It had no case like this one, so this counts as unchecked.", "On 23 measured adiabatic ionisation energies of transition metals' compounds (small oxides, carbonyls, Cp compounds and three monofluorides), ωB97M-V is off by a mean of 0.22 eV (2.9%), which passes the limit of 5% that was set beforehand, as do its trends. It had no case like this one, so this counts as unchecked.", "On 36 measured adiabatic electron affinities of transition metals' compounds (mostly oxides and carbonyls, with only two halides), ωB97M-V is off by a mean of 0.20 eV (9.8%), which passes the limit of 12% that was set beforehand, as do its trends. It had no case like this one, so this counts as unchecked.", "On 14 measured vertical detachment energies (two thirds of them of metal halides' closed-shell anions), ωB97M-V is off by a mean of 0.13 eV (2.7%), but that is too few to judge. It gave no value for 1 more. Its mean signed error is -2.0%, and its largest is 0.22 eV. Its differences between related molecules are 17% off, and 5 of the 5 that are clearly not zero have the right sign. The other methods' mean errors are PBE0-D3(BJ) 11.1% on 14, r²SCAN-D4 15.0% on 14, B2GP-PLYP-D3(BJ) 5.4% on 14, CCSD(T) 1.2% on 14.", "On 16 measured thresholds of dissociative ionisation (of halomethanes, three hydrides and three carbonyls), ωB97M-V is off by a mean of 0.25 eV (2.1%), which passes the limit of 3% that was set beforehand, as do its trends. It had no case like this one, so this counts as unchecked.", "Vertical affinities and the other thresholds have no check of their own."], "check_of_the_search": "120 of these molecules, of up to 25 atoms, were drawn at random and calculated again from other starts, with twice the search. Of 63 main-group ones, 59 kept their ionisation energies and adiabatic affinity within 0.05 eV (about 0.5% of an ionisation energy), and in 1 a value changed by over 0.2 eV or only one search found the ion. Of 57 with a transition metal, 54 kept their ionisation energies and adiabatic affinity within 0.05 eV (about 0.5% of an ionisation energy), and in none a value changed by over 0.2 eV or only one search found the ion.", "check_in_a_second_code": "Psi4 1.11 repeated ωB97M-V's single points for 56 small molecules drawn at random, from its own first guess and with no search for the electronic state. Of 99 adiabatic ionisation energies and affinities, 88 agree within 0.02 eV (about 0.2% of an ionisation energy, or 1% of an affinity), and 9 differ by over 0.1 eV. In 8 of those Psi4's total energies are the higher, as they would be if it stopped in a higher state. The median difference is 0.3 meV. ", "doubts": ["Some of these results are doubtful; see the notes after them."], "ionisation": {"vertical_ionisation_energy": {"eV": {"ωB97M-V": 8.44, "PBE0-D3(BJ)": 8.35, "r²SCAN-D4": 8.15, "B2GP-PLYP-D3(BJ)": 8.21, "CCSD(T)": 8.31}, "agreement": "They agree on its sign, and span 0.29 eV (3% of ωB97M-V's).", "of_which_eV": {"spin–orbit": -0.16}}, "adiabatic_ionisation_energy": {"eV": {"ωB97M-V": 8.22, "PBE0-D3(BJ)": 8.12, "r²SCAN-D4": 7.97, "B2GP-PLYP-D3(BJ)": 8.01, "CCSD(T)": 8.15}, "agreement": "They agree on its sign, and span 0.25 eV (3% of ωB97M-V's).", "of_which_eV": {"zero-point": 0.01, "spin–orbit": -0.1}}, "the_ion's_relaxation_from_the_neutral's_structure_in_ωB97M-V_eV": -0.28, "the_orbital_that_is_emptied_in_ωB97M-V": {"percent_on": {"W 5d": 74, "Cl 3p": 24}, "rms_radius_Å": 1.6, "without_that_electron_it_is_a": "triplet"}}, "attachment": {"vertical_electron_affinity": {"eV": {"ωB97M-V": 1.53, "PBE0-D3(BJ)": 1.37, "r²SCAN-D4": 1.38, "B2GP-PLYP-D3(BJ)": 1.55, "CCSD(T)": 1.6}, "agreement": "They agree on its sign, and span 0.23 eV (15% of ωB97M-V's).", "of_which_eV": {"spin–orbit": 0.18}}, "adiabatic_electron_affinity": {"eV": {"ωB97M-V": 1.94, "PBE0-D3(BJ)": 1.87, "r²SCAN-D4": 1.81, "B2GP-PLYP-D3(BJ)": 1.82, "CCSD(T)": 1.94}, "agreement": "They agree on its sign, and span 0.13 eV (7% of ωB97M-V's).", "of_which_eV": {"zero-point": 0.02, "spin–orbit": -0.01}}, "anion's_vertical_detachment_energy": {"eV": {"ωB97M-V": 2.63, "PBE0-D3(BJ)": 2.59, "r²SCAN-D4": 2.51, "B2GP-PLYP-D3(BJ)": 2.52, "CCSD(T)": 2.59}, "agreement": "They agree on its sign, and span 0.12 eV (5% of ωB97M-V's).", "of_which_eV": {"spin–orbit": 0.0}}, "the_ion's_relaxation_from_the_neutral's_structure_in_ωB97M-V_eV": -0.58, "the_extra_electron's_orbital_in_the_relaxed_anion_in_ωB97M-V": {"percent_on": {"W 5d": 64, "Cl 3p": 14, "Br 4p": 11, "W 6s": 6, "beyond the free atoms' filled and partly filled shells": 4}, "rms_radius_Å": 1.8, "without_that_electron_it_is_a": "quartet"}}, "breaking": {"a_threshold_is": "The least energy that an electron has to bring, for two parts at rest in their lowest forms. An ion can appear later than that, since no barrier or rate of breaking is calculated, and attachment happens only at the molecule's resonances, which aren't calculated either. A negative threshold means that the step gives out energy. To break a bond into neutrals or an ion pair, an electron usually has to excite the molecule first, which can take several eV more than the energy given. Only the breaks that are listed were calculated, and another, such as one within a ligand or the loss of H2 or HX, may need less.", "breaks": [{"parts": [{"species": "WClBr", "name": "bromochlorotungsten", "spins": {"WClBr": "quintet", "WClBr⁺": "quartet", "WClBr⁻": "sextet"}, "in_ωB97M-V_eV": {"adiabatic ionisation energy": 7.99, "adiabatic electron affinity": 1.88}}, {"species": "Cl", "name": "chlorine atom", "spins": {"Cl": "doublet", "Cl⁺": "triplet", "Cl⁻": "singlet"}, "in_ωB97M-V_eV": {"adiabatic ionisation energy": 12.99, "adiabatic electron affinity": 3.59}}], "thresholds": [{"bond dissociation energy at 0 K": "WCl2Br → WClBr + Cl", "eV": {"ωB97M-V": 4.45, "PBE0-D3(BJ)": 4.43, "r²SCAN-D4": 4.51, "B2GP-PLYP-D3(BJ)": 4.5, "CCSD(T)": 4.37}, "agreement": "They agree on its sign, and span 0.14 eV (3% of ωB97M-V's).", "of_which_eV": {"zero-point": -0.04, "spin–orbit": -0.04}}, {"dissociative ionisation": "e⁻ + WCl2Br → WClBr⁺ + Cl + 2 e⁻", "eV": {"ωB97M-V": 12.43, "PBE0-D3(BJ)": 12.36, "r²SCAN-D4": 12.34, "B2GP-PLYP-D3(BJ)": 12.33, "CCSD(T)": 12.27}, "agreement": "They agree on its sign, and span 0.16 eV (1% of ωB97M-V's).", "of_which_eV": {"zero-point": -0.03, "spin–orbit": -0.06}, "dissociation_energy_of_WCl2Br⁺_into_these_in_ωB97M-V_eV": 4.21}, {"dissociative ionisation": "e⁻ + WCl2Br → WClBr + Cl⁺ + 2 e⁻", "eV": {"ωB97M-V": 17.43, "PBE0-D3(BJ)": 17.4, "r²SCAN-D4": 17.54, "B2GP-PLYP-D3(BJ)": 17.39, "CCSD(T)": 17.27}, "agreement": "They agree on its sign, and span 0.27 eV (2% of ωB97M-V's).", "of_which_eV": {"zero-point": -0.04, "spin–orbit": -0.01}, "dissociation_energy_of_WCl2Br⁺_into_these_in_ωB97M-V_eV": 9.21}, {"dissociative attachment": "e⁻ + WCl2Br → WClBr⁻ + Cl", "eV": {"ωB97M-V": 2.57, "PBE0-D3(BJ)": 2.49, "r²SCAN-D4": 2.62, "B2GP-PLYP-D3(BJ)": 2.65, "CCSD(T)": 2.4}, "agreement": "They agree on its sign, and span 0.25 eV (10% of ωB97M-V's).", "of_which_eV": {"zero-point": -0.05, "spin–orbit": 0.03}, "dissociation_energy_of_WCl2Br⁻_into_these_in_ωB97M-V_eV": 4.51}, {"dissociative attachment": "e⁻ + WCl2Br → WClBr + Cl⁻", "eV": {"ωB97M-V": 0.86, "PBE0-D3(BJ)": 0.91, "r²SCAN-D4": 0.94, "B2GP-PLYP-D3(BJ)": 0.99, "CCSD(T)": 0.84}, "agreement": "They agree on its sign, and span 0.15 eV (17% of ωB97M-V's).", "of_which_eV": {"zero-point": -0.04, "spin–orbit": 0.0}, "dissociation_energy_of_WCl2Br⁻_into_these_in_ωB97M-V_eV": 2.8}, {"ion pair": "e⁻ + WCl2Br → WClBr⁺ + Cl⁻ + e⁻", "eV": {"ωB97M-V": 8.85, "PBE0-D3(BJ)": 8.85, "r²SCAN-D4": 8.77, "B2GP-PLYP-D3(BJ)": 8.82, "CCSD(T)": 8.75}, "agreement": "They agree on its sign, and span 0.10 eV (1% of ωB97M-V's).", "of_which_eV": {"zero-point": -0.03, "spin–orbit": -0.02}}]}, {"parts": [{"species": "WCl2", "name": "tungsten dichloride", "spins": {"WCl2": "quintet", "WCl2⁺": "quartet", "WCl2⁻": "quartet"}, "in_ωB97M-V_eV": {"adiabatic ionisation energy": 8.04, "adiabatic electron affinity": 2.15}}, {"species": "Br", "name": "bromine atom", "spins": {"Br": "doublet", "Br⁺": "triplet", "Br⁻": "singlet"}, "in_ωB97M-V_eV": {"adiabatic ionisation energy": 11.71, "adiabatic electron affinity": 3.23}}], "thresholds": [{"bond dissociation energy at 0 K": "WCl2Br → WCl2 + Br", "eV": {"ωB97M-V": 3.74, "PBE0-D3(BJ)": 3.82, "r²SCAN-D4": 3.91, "B2GP-PLYP-D3(BJ)": 3.92, "CCSD(T)": 3.75}, "agreement": "They agree on its sign, and span 0.18 eV (5% of ωB97M-V's).", "of_which_eV": {"zero-point": -0.03, "spin–orbit": -0.14}}, {"dissociative ionisation": "e⁻ + WCl2Br → WCl2⁺ + Br + 2 e⁻", "eV": {"ωB97M-V": 11.78, "PBE0-D3(BJ)": 11.84, "r²SCAN-D4": 11.83, "B2GP-PLYP-D3(BJ)": 11.83, "CCSD(T)": 11.73}, "agreement": "They agree on its sign, and span 0.11 eV (1% of ωB97M-V's).", "of_which_eV": {"zero-point": -0.02, "spin–orbit": -0.15}, "dissociation_energy_of_WCl2Br⁺_into_these_in_ωB97M-V_eV": 3.56}, {"dissociative ionisation": "e⁻ + WCl2Br → WCl2 + Br⁺ + 2 e⁻", "eV": {"ωB97M-V": 15.45, "PBE0-D3(BJ)": 15.57, "r²SCAN-D4": 15.72, "B2GP-PLYP-D3(BJ)": 15.59, "CCSD(T)": 15.42}, "agreement": "They agree on its sign, and span 0.30 eV (2% of ωB97M-V's).", "of_which_eV": {"zero-point": -0.03, "spin–orbit": -0.19}, "dissociation_energy_of_WCl2Br⁺_into_these_in_ωB97M-V_eV": 7.23}, {"dissociative attachment": "e⁻ + WCl2Br → WCl2⁻ + Br", "eV": {"ωB97M-V": 1.6, "PBE0-D3(BJ)": 2.04, "r²SCAN-D4": 2.26, "B2GP-PLYP-D3(BJ)": 1.89, "CCSD(T)": 1.68}, "agreement": "They agree on its sign, and span 0.66 eV (41% of ωB97M-V's).", "of_which_eV": {"zero-point": -0.04, "spin–orbit": -0.37}, "dissociation_energy_of_WCl2Br⁻_into_these_in_ωB97M-V_eV": 3.54}, {"dissociative attachment": "e⁻ + WCl2Br → WCl2 + Br⁻", "eV": {"ωB97M-V": 0.51, "PBE0-D3(BJ)": 0.56, "r²SCAN-D4": 0.58, "B2GP-PLYP-D3(BJ)": 0.69, "CCSD(T)": 0.49}, "agreement": "They agree on its sign, and span 0.20 eV (39% of ωB97M-V's).", "of_which_eV": {"zero-point": -0.03, "spin–orbit": 0.01}, "dissociation_energy_of_WCl2Br⁻_into_these_in_ωB97M-V_eV": 2.46}, {"ion pair": "e⁻ + WCl2Br → WCl2⁺ + Br⁻ + e⁻", "eV": {"ωB97M-V": 8.55, "PBE0-D3(BJ)": 8.58, "r²SCAN-D4": 8.5, "B2GP-PLYP-D3(BJ)": 8.6, "CCSD(T)": 8.47}, "agreement": "They agree on its sign, and span 0.13 eV (2% of ωB97M-V's).", "of_which_eV": {"zero-point": -0.02, "spin–orbit": 0.0}}]}], "notes": ["In ωB97M-V the lowest dissociative ionisation here is e⁻ + WCl2Br → WCl2⁺ + Br + 2 e⁻, at 11.78 eV. It's the lowest in the other methods too.", "In ωB97M-V the lowest dissociative attachment here is e⁻ + WCl2Br → WCl2 + Br⁻, at 0.51 eV. It's the lowest in the other methods too."]}, "structures": [{"species": "WCl2Br", "spin": "quartet", "⟨S²⟩_in_ωB97M-V": 3.76, "spins_relaxed": ["doublet", "quartet"], "electronic_energies_of_other_low_spins_over_this_one_eV": {"doublet": {"ωB97M-V": 0.48, "PBE0-D3(BJ)": 0.58, "r²SCAN-D4": 0.43, "B2GP-PLYP-D3(BJ)": 0.52, "note": "This is a mixture of spins (⟨S²⟩ is 1.54 in ωB97M-V), so the pure doublet's gap may differ much."}}, "starts_relaxed": {"by the learned potential": 34, "by DFT": 10}, "in_ωB97X-D3(BJ)": {"parts": [{"part": "W", "count": 1, "Hirshfeld_charge_e": 0.39, "Hirshfeld_spin": 2.65}, {"part": "Cl", "count": 2, "distances_Å": {"W–Cl": 2.247}, "Hirshfeld_charge_e": -0.14, "Hirshfeld_spin": 0.12}, {"part": "Br", "count": 1, "distances_Å": {"W–Br": 2.388}, "Hirshfeld_charge_e": -0.11, "Hirshfeld_spin": 0.12}], "angles_degrees": {"Br–W–Cl": [120], "Cl–W–Cl": [120]}, "zero_point_energy_eV": 0.085, "harmonic_wavenumbers_cm⁻¹": "65 77 96 289 415 427", "atoms_Å": "W 0.000 0.000 0.000; Cl 0.505 -2.186 0.126; Cl -2.038 0.639 -0.700; Br 1.618 1.641 0.626"}}, {"species": "WCl2Br⁺", "spin": "triplet", "⟨S²⟩_in_ωB97M-V": 2.01, "spins_relaxed": ["singlet", "triplet", "quintet"], "electronic_energies_of_other_low_spins_over_this_one_eV": {"singlet": {"ωB97M-V": 0.03, "PBE0-D3(BJ)": 0.15, "r²SCAN-D4": 0.06, "B2GP-PLYP-D3(BJ)": 0.07, "note": "This is a mixture of spins (⟨S²⟩ is 0.58 in ωB97M-V), so the pure singlet's gap may differ much."}}, "starts_relaxed": {"by the learned potential": 60, "by DFT": 18}, "in_ωB97X-D3(BJ)": {"parts": [{"part": "W", "count": 1, "Hirshfeld_charge_e": 0.69, "Hirshfeld_spin": 1.79}, {"part": "Cl", "count": 2, "distances_Å": {"W–Cl": 2.169}, "Hirshfeld_charge_e": 0.1, "Hirshfeld_spin": 0.02}, {"part": "Br", "count": 1, "distances_Å": {"W–Br": 2.323}, "Hirshfeld_charge_e": 0.12, "Hirshfeld_spin": 0.16}], "angles_degrees": {"Br–W–Cl": [114], "Cl–W–Cl": [131]}, "zero_point_energy_eV": 0.093, "harmonic_wavenumbers_cm⁻¹": "48 59 108 331 470 477", "atoms_Å": "W 0.000 0.000 0.000; Cl 0.713 -2.041 0.176; Cl -1.908 0.796 -0.655; Br 1.545 1.611 0.643"}}, {"species": "WCl2Br⁻", "spin": "quintet", "⟨S²⟩_in_ωB97M-V": 6.01, "spins_relaxed": ["singlet", "triplet", "quintet"], "electronic_energies_of_other_low_spins_over_this_one_eV": {"triplet": {"ωB97M-V": 0.5, "PBE0-D3(BJ)": 0.61, "r²SCAN-D4": 0.46, "B2GP-PLYP-D3(BJ)": 0.52, "note": "This is a mixture of spins (⟨S²⟩ is 2.43 in ωB97M-V), so the pure triplet's gap may differ much."}}, "starts_relaxed": {"by the learned potential": 60, "by DFT": 19}, "in_ωB97X-D3(BJ)": {"parts": [{"part": "W", "count": 1, "Hirshfeld_charge_e": 0.1, "Hirshfeld_spin": 3.52}, {"part": "Cl", "count": 1, "distances_Å": {"W–Cl": 2.357}, "Hirshfeld_charge_e": -0.34, "Hirshfeld_spin": 0.14}, {"part": "Cl", "count": 1, "distances_Å": {"W–Cl": 2.372}, "Hirshfeld_charge_e": -0.37, "Hirshfeld_spin": 0.17}, {"part": "Br", "count": 1, "distances_Å": {"W–Br": 2.52}, "Hirshfeld_charge_e": -0.39, "Hirshfeld_spin": 0.17}], "angles_degrees": {"Br–W–Cl": [93, 136], "Cl–W–Cl": [132]}, "zero_point_energy_eV": 0.068, "harmonic_wavenumbers_cm⁻¹": "51 71 97 224 319 329", "atoms_Å": "W 0.000 0.000 0.000; Cl -1.162 0.360 -2.019; Cl 2.199 0.578 0.675; Br -0.524 -1.092 2.211"}}], "notes_on_the_results": {"doubts": ["The spin–orbit shift, which is only rough for a transition metal's ions, is 0.37 eV for e⁻ + WCl2Br → WCl2⁻ + Br.", "The singlet of WCl2Br⁺ lies too close to its triplet to be sure of its spin.", "The triplet of WClBr lies too close to its quintet to be sure of its spin.", "The quartet of WClBr⁻ lies too close to its sextet to be sure of its spin.", "The triplet of WCl2 lies too close to its quintet to be sure of its spin.", "The methods disagree on the spin of WCl2⁻: the sextet is lower in PBE0-D3(BJ) and r²SCAN-D4, by up to 0.41 eV. The relaxed WCl2⁻ is taken as the quartet in every method."]}, "run_times": ["search over shapes, conformers and spins, with the learned potential OrbMol-v2, 2 runs (3 to 4 atoms): 11 to 13 s each on 4 vCPUs (AMD EPYC).", "ωB97X-D3(BJ) relaxations of a neutral species, with its vibrations, and its single points in four functionals and with spin–orbit coupling, and its ions at that structure, its Hartree–Fock orbitals and its dipole in small fields, in PySCF (4 atoms): 1,579 s on 8 vCPUs (Intel Xeon).", "CCSD(T) in a quadruple-zeta basis, in PySCF, 6 runs (4 atoms): 495 to 1,339 s each on 16 vCPUs (AMD EPYC).", "search over the ions' shapes, conformers and spins, with the learned potential OrbMol-v2, 3 runs (3 to 4 atoms): 25 to 32 s each on 4 vCPUs (AMD EPYC).", "ωB97X-D3(BJ) relaxations of a cation, with its vibrations, and its single points in four functionals and with spin–orbit coupling, in PySCF (4 atoms): 842 s on 8 vCPUs (AMD EPYC).", "ωB97X-D3(BJ) relaxations of an anion, with its vibrations, and its single points in four functionals and with spin–orbit coupling, in PySCF (4 atoms): 1,208 s on 8 vCPUs (Intel Xeon).", "ωB97X-D3(BJ) relaxations of a neutral species, with its vibrations, and its single points in four functionals and with spin–orbit coupling, and its ions at that structure, its Hartree–Fock orbitals and its dipole in small fields, in PySCF, 4 runs (1 to 3 atoms): 18 to 1,240 s each on 4 vCPUs (AMD EPYC).", "CCSD(T) in a quadruple-zeta basis, in PySCF, 12 runs (3 atoms): 191 to 483 s each on 8 vCPUs (AMD EPYC, Intel Xeon).", "ωB97X-D3(BJ) relaxations of a cation, with its vibrations, and its single points in four functionals and with spin–orbit coupling, in PySCF, 4 runs (1 to 3 atoms): 14 to 699 s each on 4 vCPUs (AMD EPYC).", "ωB97X-D3(BJ) relaxations of an anion, with its vibrations, and its single points in four functionals and with spin–orbit coupling, in PySCF, 4 runs (1 to 3 atoms): 13 to 1,407 s each on 4 vCPUs (AMD EPYC).", "CCSD(T) in a quadruple-zeta basis, in PySCF, 6 runs (1 atoms): 6 to 16 s each on 4 vCPUs (AMD EPYC)."]}